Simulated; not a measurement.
{"formula": "BaSi7P10", "space_group": "P1", "property": "point defect", "of": {"defect": "C on P's site", "site": ["P", "1a", 0.3527, 0.4327, 0.2535]}, "method": {"name": "HSE06 supercell at one k-point, with the atoms held where r²SCAN left them after a search in PBEsol, and corrected for its size", "program": "VASP 6.6.1, with our DFT code for the band gap and the permittivities, and pydefect 0.10.1 for the correction", "known_error": "Only two deep acceptors' levels were checked, which were 0.06 and 0.13 eV deeper than measured."}, "notes": ["Only the nearest neighbours are listed, so longer bonds may be left out."], "caution": "Some of these results are doubtful; see the notes after them.", "structure": {"cell": {"a": 6.218, "b": 8.157, "c": 8.203, "alpha": 106.8, "beta": 98.75, "gamma": 105.32}, "sites": [["Ba", "1a", -0.002, 0.0011, 0.0004], ["Si", "1a", 0.0407, 0.825, 0.4482], ["Si", "1a", 0.2354, 0.586, 0.0878], ["Si", "1a", 0.4145, 0.2986, 0.7394], ["Si", "1a", 0.4861, 0.6427, 0.5236], ["Si", "1a", 0.5692, 0.0114, 0.3634], ["Si", "1a", 0.6651, 0.3833, 0.1722], ["Si", "1a", 0.9463, 0.4645, 0.6196], ["P", "1a", 0.1008, 0.3566, 0.8182], ["P", "1a", 0.2087, 0.7265, 0.6459], ["P", "1a", 0.2784, 0.092, 0.4575], ["P", "1a", 0.3527, 0.4327, 0.2535], ["P", "1a", 0.4493, 0.8453, 0.0837], ["P", "1a", 0.5436, 0.1678, 0.9136], ["P", "1a", 0.6659, 0.554, 0.7262], ["P", "1a", 0.7554, 0.9069, 0.5576], ["P", "1a", 0.8352, 0.255, 0.3486], ["P", "1a", 0.9178, 0.6393, 0.1659]], "relaxed_in": "r²SCAN", "starting_structure": "a calculated one from the Open Quantum Materials Database"}, "values": {"host_band_gap_eV": 1.38, "stable_charges": [0, -1], "further_charges_may_be_stable": true, "transition_levels": [{"charges": "0/-1", "above_valence_band_eV": null, "below_conduction_band_eV": null}]}, "ground_state": {"method": "r²SCAN", "program": "our DFT code", "energy_above_hull_meV_per_atom": 0, "magnetic_order": "none"}, "notes_on_the_results": {"notes": ["Charges from +1 to −1 were calculated, in a supercell of 54 atoms whose images lie 9.6 Å apart. There, at one mean-value k-point, away from Γ, VASP relaxed nine defect structures with PBEsol, and then, with r²SCAN, the best at each charge that the defect held. A relaxation stops, often at its first step in the second functional, once it is predicted to gain under 4 meV more in the first or 8 meV in the second, and that gain is counted. One that runs out of steps may have up to 50 meV left. The size correction (after Kumagai and Oba) uses a static permittivity of 13.2 to 14.4 by axis. Of three sites it is on the one that is lowest at a charge of −1, by 0.21 and 1.38 eV in PBEsol. Its other charges were started only there, and on another site its levels may differ. Of the ten sites that P has, only three were calculated.", "VASP then ran HSE06 on three of the defect's structures and on the perfect cell, with the atoms held. Those are the states that were stable in r²SCAN or might become so, and the hybrid hasn't tested any other charge. The valence-band top is the perfect cell's highest level, moved by r²SCAN's step from its k-point to the true top, and the gap of 1.4 eV is HSE06's by our DFT code.", "As the Fermi level rises through the gap, the defect's charge goes from 0 to −1. (0/−1) isn't settled: at a charge of 0, the study in r²SCAN, with self-interaction taken out, traps its hole, and the hybrid binds it less than that study does, and by under 0.6 eV if at all, on a structure from that study. It isn't known whether the defect can turn positive.", "Counting from the valence-band top, the study from r²SCAN's energies, in the same gap, has (0/−1) at 0.38 eV.", "At a charge of −1, it has 3 Si at 1.83 Å, where P had 3 Si at 2.25 Å, and lies 0.4 Å off the site.", "These further numbers aren't settled. A state at a charge of 0 isn't counted, since a carrier is bound less than in r²SCAN with its self-interaction taken out. If it is counted, then by HSE06's own states, at 0 and −1, (0/−1) lies 0.29 eV above the valence-band top.", "The remaining notes are on the crystal's structure and ground state.", "At its size, the gap in r²SCAN is typically 20 to 40% too narrow, by our tests, and can be under half the real one."]}, "run_times": {"this_property": ["Our DFT code, r²SCAN single point (18 atoms, 36 k-points): 16 s on 4 vCPUs (AMD EPYC).", "Our DFT code, HSE06 single point with band energies (18 atoms, 45 k-points, bands at 5 k-points): 11 min on 32 vCPUs (AMD EPYC).", "Our DFT code, r²SCAN single point with band energies (18 atoms, 60 k-points, bands at 4 k-points): 9 s on 16 vCPUs (AMD EPYC).", "Our DFT code, r²SCAN DFPT Γ-point phonons, permittivity and Born charges with their ground state (18 atoms, 80 k-points, further k-points of its own for the field's response): 3.5 min on 16 vCPUs (AMD EPYC).", "pydefect, finite-size charge corrections, 17 runs: 2 to 5 s each on 4 vCPUs, summing to 49 s.", "Its runs, timed or not, include those on the perfect crystal, and the semilocal search for the defect's structures."]}}